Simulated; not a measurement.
{"formula": "LaNiCu2", "space_group": "P-1", "property": "electric field gradients and quadrupole couplings", "method": {"name": "r²SCAN", "program": "our DFT code", "known_error": "In our tests on 74 crystals, 83 quadrupole couplings of various elements lay typically 10% from the measured ones, and within 25% four times in five, though small ones can be far off."}, "notes": ["The gradients are for atoms at rest. Vzz is the tensor's principal value of largest size. A coupling is the size of eQVzz/h, for the isotope's tabulated quadrupole moment Q (Stone, IAEA, INDC(NDS)-0833, 2021). A site's number counts its element's sites in the structure's order.", "The gradient at Ni is less sure than the known error says. In our repeats of gradients over 0.3 × 10²¹ V/m² that passed our other checks, our DFT code's and VASP's sizes differed by over a quarter at 17 of 48 sites of Ni and 12 of 44 of Ir, against 4% of all others."], "caution": "Some of these results are doubtful; see the notes after them.", "structure": {"cell": {"a": 4.816, "b": 5.232, "c": 6.552, "alpha": 95.61, "beta": 106, "gamma": 117.13}, "sites": [["La", "2i", 0.126, 0.4192, 0.2744], ["Ni", "2i", 0.2417, 0.9938, 0.4897], ["Cu", "2i", 0.2714, 0.2499, 0.852], ["Cu", "2i", 0.3982, 0.0229, 0.1616]], "relaxed_in": "r²SCAN", "starting_structure": "a calculated one from the Alexandria database"}, "values": {"sites": {"La": {"Vzz_1e21_V_per_m2": -14.4, "asymmetry": 0.61, "isotope": "139La", "quadrupole_coupling_size_MHz": 71.5, "highest_NQR_line_MHz": 14.7}, "Ni": {"Vzz_1e21_V_per_m2": 6.82, "asymmetry": 0.41, "isotope": "61Ni", "quadrupole_coupling_size_MHz": 26.7, "highest_NQR_line_MHz": 13.7}, "Cu1": {"Vzz_1e21_V_per_m2": -3.99, "asymmetry": 0.73, "Vzz_axis": "at 18° to its shortest bond (to Ni)", "isotope": "63Cu", "quadrupole_coupling_size_MHz": 21.2, "highest_NQR_line_MHz": 11.5}, "Cu2": {"Vzz_1e21_V_per_m2": 6.32, "asymmetry": 0.61, "Vzz_axis": "at 90° to its shortest bond (to Ni)", "isotope": "63Cu", "quadrupole_coupling_size_MHz": 33.6, "highest_NQR_line_MHz": 17.8}}}, "ground_state": {"method": "r²SCAN", "program": "our DFT code", "energy_above_hull_meV_per_atom": 21, "magnetic_order": "none"}, "notes_on_the_results": {"notes": ["By Löwdin's projections, Cu1's d orbitals hold 9.73 electrons, and dxy + dx²−y² − (dxz + dyz)/2 − dz² is +0.01, with z along the axis of Vzz; Cu2's d orbitals hold 9.73 electrons, and dxy + dx²−y² − (dxz + dyz)/2 − dz² is −0.01, with z along the axis of Vzz. These counts move charge from anions to cations, so they compare only between sites with like neighbours, and to about 0.03 electron. A positive imbalance makes Vzz more positive, but uneven p orbitals, which aren't counted, often outweigh it.", "At La and Ni, a coarser mesh of k-points may change the gradient by up to a quarter, or by 0.04 × 10²¹ V/m² where it is small."]}, "run_times": {"this_property": ["Our DFT code, r²SCAN single point with electric field gradients, 2 runs (8 atoms): 45 s (1,404 k-points) and 89 s (3,168 k-points) on 16 vCPUs (AMD EPYC).", "Our DFT code, r²SCAN single point (8 atoms, 700 k-points): 33 s on 16 vCPUs (AMD EPYC).", "Together these used 45 vCPU-minutes."]}}